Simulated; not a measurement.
{"formula": "BaPd2Sb2", "space_group": "I4/mmm", "property": "orbital make-up of the electronic states", "method": {"name": "r²SCAN+rVV10, with Löwdin's projections of the states", "program": "our DFT code", "known_error": "In our tests on 61 crystals, our DFT code and VASP agreed within 0.05 eV on a centre and 1 point on a share nine times in ten, but another choice of orbitals often changes a share by 10 to 60% of itself, and typically moves a centre by 0.1 eV, or by 0.3 for an early metal's d and 0.7 for a metal's p."}, "notes": ["Our DFT code projects the states on free atoms' orbitals, made orthogonal by Löwdin's method, and our own script averages over energy, so counts and shares are approximate.", "A shell's centre is the mean energy of the middle 80% of its filled states, over all its element's atoms, and its marks are the means around their 10% and 90% points. Its count includes its share of the bonds, so a formally empty shell has one too.", "Energies are from the Fermi level, and states are counted down to −12 eV, or −17 for Ba 5p, Sb 5s and Sb 5p. A shell may have gaps between its marks, so its centre is a mean and needn't be a level. Weight in a distant band can pull a mark far out, and the centre too.", "Densities of states are of both spins, and are converged to about 5%, except beside narrow peaks and in dips. Those at the Fermi level are averaged over about 0.1 eV, so beside a steep edge they take in its tail.", "The rest of the states lies in shells that aren't named, such as most elements' outer s, or in no orbital, as between the atoms. Most metals' empty p shells aren't projected on, so their neighbours' counts and shares take in part of that weight.", "The empty d shell of Ba is projected on for the shares, and not for the counts.", "The d shell of Ba is wide enough to take in part of the neighbours' states, so its weight at the Fermi level can be too high.", "These states are calculated without spin–orbit coupling, which would split Ba 5p and Sb 5p.", "The remaining notes are on the crystal's structure and ground state.", "A crystal with this formula and space group has been made, but this one began from another, predicted structure, and needn't have the same arrangement of atoms."], "caution": "The crystal's structure or ground state is in some doubt; see the notes after the results.", "structure": {"cell": {"a": 4.699, "c": 22.067}, "sites": [["Ba", "4e", 0, 0, 0.1213], ["Pd", "4c", 0, 0.5, 0], ["Pd", "4e", 0, 0, 0.3098], ["Sb", "4d", 0, 0.5, 0.25], ["Sb", "4e", 0, 0, 0.4326]], "relaxed_in": "r²SCAN+rVV10", "starting_structure": "a calculated one from the Alexandria database"}, "values": {"filled_shells": {"Ba 5p": {"electrons_per_atom": 6.0, "centre_eV": -13.48, "lower_mark_eV": -13.7, "upper_mark_eV": -12.6}, "Pd 4d": {"electrons_per_atom": 9.4, "centre_eV": -3.01, "lower_mark_eV": -4.6, "upper_mark_eV": -1.5}, "Sb 5s": {"electrons_per_atom": 1.7, "centre_eV": -9.52, "lower_mark_eV": -11.3, "upper_mark_eV": -3.8}, "Sb 5p": {"electrons_per_atom": 3.7, "centre_eV": -3.16, "lower_mark_eV": -6.2, "upper_mark_eV": -0.7}}, "states_at_the_fermi_level_per_eV_per_atom": 0.39, "mean_states_per_eV_per_atom_in_ranges_from_the_fermi_level": {"−1.5 to 0 eV": 0.59, "−0.3 to 0 eV": 0.36, "0 to 0.3 eV": 0.35, "0 to 1.5 eV": 0.27}, "shares_at_the_fermi_level_percent": {"Sb 5p": 47, "Pd 4d": 25, "Ba 5d": 17, "Sb 5s": 5, "the rest": 6}, "states_at_the_fermi_level_per_eV_per_atom_of_its_element": {"Ba 5d": 0.33, "Pd 4d": 0.24, "Sb 5s": 0.047, "Sb 5p": 0.47}}, "ground_state": {"method": "r²SCAN+rVV10", "program": "our DFT code", "energy_above_hull_meV_per_atom": 20, "magnetic_order": "none"}, "notes_on_the_results": {"notes": ["Within 1.5 eV of the Fermi level the density of states, per eV and atom and averaged over about 0.1 eV, is highest (0.75) at −0.90 eV. Within 1.5 eV of the Fermi level it is lowest (0.19) at +0.40 eV.", "The remaining notes are on the crystal's structure and ground state.", "The crystal lies 20 meV per atom above another structure of this formula, one from the Materials Project in space group P4/nmm."]}, "run_times": {"this_property": ["Our DFT code, r²SCAN+rVV10 single point with density of states, 2 runs (10 atoms, 8×8×8 k-mesh, 14×14×14 k-mesh for the density of states): 20 to 75 s each on 16 vCPUs.", "Of these, the runs added for the analysis of the shells (methods run: r²SCAN+rVV10) used 5.3 vCPU-minutes.", "Of these, the runs added for the analysis of the Fermi level (methods run: r²SCAN+rVV10) used 20 vCPU-minutes.", "A calculation may also rest on runs that weren't added for it."]}}